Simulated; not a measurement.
{"formula": "GeSi", "crystal": "ordered SiGe", "space_group": "F-43m", "property": "how much a point defect lowers the lattice thermal conductivity", "of": {"defect": "Zr on Si's site", "site": "4c (0.25, 0.25, 0.25)", "charge": 0, "unpaired_electrons": 0, "guest's_distance_from_that_site_in_r²SCAN_Å": 0.89, "masses_amu": {"Zr": 91.2, "Si": 28.1}, "1e20_per_cm3_as_percent_of_the_atoms": 0.21}, "series": ["Defects on Si's site in ordered SiGe, at a charge of 0, as scatterers of heat", "Zr on Si's site in ordered SiGe, at each charge, as a scatterer of heat", "Zr on Si's site in different crystals, at a charge of 0, as a scatterer of heat"], "method": {"programs": "VASP 6.6.1 for the forces, phono3py 4.13 for three-phonon scattering and the Boltzmann equation, FourPhonon 1.3 for four-phonon scattering, and our own scripts for the sum over the three lowest branches, isotope scattering (by Tamura's formula), relaxations, force constants and T-matrix", "steps": ["The defect's spin and starting structure were taken from a separate search of ours in VASP, among several structures. By that search's energies in r²SCAN, set against HSE06's band edges, this is its stable charge for Fermi levels from 0 to 1.09 eV above the valence-band top, in a gap of 1.09 eV.", "It was relaxed in r²SCAN in supercells of 64 and 216 sites, and from r²SCAN's structure in HSE06 and in PBEsol in 64, each at that method's own lattice constants. Since one k-point can distort a defect in the small supercell, r²SCAN relaxed it there with 4 symmetric ones, and the force that one alone then leaves was taken out of the other two methods' relaxations. Its distances and stretching constants are given for the large supercell in r²SCAN, and for the small one in the other two.", "In each of those, force constants were calculated for the guest and its first neighbours, and for any far-moved or spin-bearing atoms and their neighbours, by moves of ±0.02 Å, with symmetry used for equivalent atoms. In r²SCAN's small supercell that was done for the nearest 20 atoms, out to about the second neighbours, and every method takes the outer ones' part from there. HSE06 and PBEsol take the change from the small supercell to the large one from r²SCAN. Further out, to about 11 Å, the change in the force constants comes from the defect's strain and the pure crystal's third-order constants.", "Each phonon's rate of scattering is the T-matrix's, which holds to all orders for one defect in an endless crystal (after Mingo and others, 2010). It's averaged over the defect's orientations, multiplied by the concentration, and added to the phonon's other rates. A rate that is given for a frequency is a weighted mean over the phonons within about 12% of it, each scaled to it as the fourth power (or within about 20% and as the square, for the pure crystal's). So near a sharp resonance it can be far from the rate at that very frequency. Mass and bonds interfere, so their separate parts don't add up to the whole. A resonance here is a frequency at which one scattering channel's phase shift rises through an odd multiple of π/2, where that channel scatters as strongly as it can. It may be sharp or very broad, and is counted only if the shift goes on by at least 0.1π before it falls back. The shifts are found with the crystal's spectrum smoothed over about 0.2% of its highest frequency, so a resonance that needs a sharper feature of that spectrum, such as a flat band's edge, isn't counted. In 200 tests on coarser grids of frequencies and wavevectors, 96% gave the same result within 3%. In the others the lowest resonance moved by up to 60%, or was found on only one grid.", "The pure crystal was relaxed in each method, at 0 K and with no thermal expansion. HSE06's was relaxed in r²SCAN with the hybrid's change in the forces and stress added, as found in a supercell of 64 atoms.", "Its harmonic force constants come from moving each atom by ±0.02 Å, in r²SCAN in a supercell of 216 atoms. HSE06's and PBEsol's are those, plus the method's own difference from r²SCAN in 64 atoms. Each supercell has one k-point, away from Γ, and a cutoff of 420 eV. The host's Ge has its d shell in the PAW core. The dipoles' long-range part has VASP's Born charges in PBEsol, and the electronic permittivity in r²SCAN from our DFT code.", "Its third- and fourth-order constants were fitted to the forces in small, randomly shaken supercells, in r²SCAN and in PBEsol. HSE06 has no fit of its own. It takes r²SCAN's, with the third order multiplied by 1.01, the ratio of the two methods' cubic forces in one shaken supercell.", "The conductivity is the lattice's alone, with three-phonon, four-phonon and natural isotope scattering, and is a mean over directions unless one is named. Relaxation times were summed over a mesh of 29,791 wavevectors, except in the three lowest branches, which our own script summed over 6,000 distinct ones that crowd towards Γ. There the three- and four-phonon rates are interpolated, with the three-phonon ones near Γ calculated on meshes two and four times as fine. For longer waves than were calculated, both are taken to fall as the square of the frequency. What the full solution of the Boltzmann equation adds to the relaxation times' result was taken from a mesh of 9,261 wavevectors, and the tunnelling between branches was added."], "known_error": "This method missed our pass mark against measurements at 300 K. For 11 impurities that give few free carriers, r²SCAN's added thermal resistivity is typically off by a factor of 1.6, either way, where the mark was 1.5. The worst three are off by 2.5 to 3, and the conductivity itself typically by 22%. Of 21 pairs of their samples that differ clearly, 15 are in the right order. A twelfth impurity gave no result. The change in the force constants is cut off beyond the nearest atoms, in every method alike. Against r²SCAN's own forces for a frozen sound wave, on ten dopants, that put the bonds' part of the scattering off by about 10% in the middle of the acoustic band, and by a typical factor of 1.5 (2.7 at worst) at the lowest frequencies tested, either way. Against published calculations of 12 defects, r²SCAN's added resistivity is within 40% for nine. For three shallow dopants it's about two to four times smaller than theirs, which we haven't explained."}, "results": {"r²SCAN": {"mean_conductivity_at_300_K_W_per_m_K": {"pure": 128, "1e17 per cm³": 127, "1e18 per cm³": 117, "1e19 per cm³": 82.3, "1e20 per cm³": 37.1, "1e21 per cm³": 14.2}, "defects_per_cm3_that_lower_it_by": {"a tenth": 1.3e+18, "half": 2.4e+19}, "with_1e20_defects_per_cm3": {"fall_at_300_K_percent": 71, "added_thermal_resistivity_at_300_K_m_K_per_kW": 19, "conductivity_at_300_K_with_part_of_the_scattering_W_per_m_K": {"the change of mass alone": 74.6, "the change of the bonds alone": 41.9}, "other_conductivities_W_per_m_K": {"at 200 K": {"pure": 194, "with_defects": 52.4}, "at 400 K": {"pure": 95.0, "with_defects": 30.2}, "at 600 K": {"pure": 61.1, "with_defects": 23.0}, "with boundaries that limit free paths to 20 nm, at 300 K": {"pure": 10.5, "with_defects": 6.51}, "with boundaries that limit free paths to 100 nm, at 300 K": {"pure": 29.5, "with_defects": 11.7}, "with boundaries that limit free paths to 1000 nm, at 300 K": {"pure": 73.1, "with_defects": 19.2}}, "below_which_half_of_the_heat_is_carried_by_relaxation_times_at_300_K": {"frequency_THz": {"pure": 2.1}, "free_path_nm": {"pure": 780}}, "mean_scattering_rates_of_phonons_at_300_K_per_ns": {"0.5 THz": {"by_the_defects": 0.056, "by_their_mass_alone": 0.0075, "by_their_bonds_alone": 0.047, "in_the_pure_crystal": 0.74}, "1 THz": {"by_the_defects": 1.1, "by_their_mass_alone": 0.14, "by_their_bonds_alone": 0.86, "in_the_pure_crystal": 1.9}, "1.5 THz": {"by_the_defects": 8.9, "by_their_mass_alone": 0.97, "by_their_bonds_alone": 6.1, "in_the_pure_crystal": 2.6}, "2 THz": {"by_the_defects": 140, "by_their_mass_alone": 5.9, "by_their_bonds_alone": 46, "in_the_pure_crystal": 4.0}, "3 THz": {"by_the_defects": 140, "by_their_mass_alone": 37, "by_their_bonds_alone": 120, "in_the_pure_crystal": 22}, "4 THz": {"by_the_defects": 99, "by_their_mass_alone": 17, "by_their_bonds_alone": 88, "in_the_pure_crystal": 33}}}, "lowest_resonance": {"frequency_THz": 2.0}, "the_guest's_neighbours": [{"to": "3 Ge", "distance_Å": 2.56, "stretching_constant_eV_per_Å2": 9.8}, {"to": "1 Ge", "distance_Å": 2.89, "stretching_constant_eV_per_Å2": 3.1}], "Si's_neighbours_in_the_pure_crystal": [{"to": "4 Ge", "distance_Å": 2.4, "stretching_constant_eV_per_Å2": 7.3}], "principal_stiffnesses_against_moving_that_atom_alone_eV_per_Å2": {"Zr": [4.3, 16.4, 16.4], "Si in the pure crystal": [13.1, 13.1, 13.1]}}, "HSE06": {"mean_conductivity_at_300_K_W_per_m_K": {"pure": 133, "1e17 per cm³": 132, "1e18 per cm³": 122, "1e19 per cm³": 85.5, "1e20 per cm³": 38.9, "1e21 per cm³": 15.0}, "defects_per_cm3_that_lower_it_by": {"a tenth": 1.2e+18, "half": 2.4e+19}, "with_1e20_defects_per_cm3": {"fall_at_300_K_percent": 71, "added_thermal_resistivity_at_300_K_m_K_per_kW": 18, "conductivity_at_300_K_with_part_of_the_scattering_W_per_m_K": {"the change of mass alone": 78.3, "the change of the bonds alone": 43.6}, "other_conductivities_W_per_m_K": {"at 200 K": {"pure": 203, "with_defects": 55.3}, "at 400 K": {"pure": 99.5, "with_defects": 31.6}, "at 600 K": {"pure": 64.4, "with_defects": 24.1}, "with boundaries that limit free paths to 20 nm, at 300 K": {"pure": 10.7, "with_defects": 6.61}, "with boundaries that limit free paths to 100 nm, at 300 K": {"pure": 30.5, "with_defects": 11.8}, "with boundaries that limit free paths to 1000 nm, at 300 K": {"pure": 75.5, "with_defects": 19.4}}, "below_which_half_of_the_heat_is_carried_by_relaxation_times_at_300_K": {"frequency_THz": {"pure": 2.2}, "free_path_nm": {"pure": 810}}, "mean_scattering_rates_of_phonons_at_300_K_per_ns": {"0.5 THz": {"by_the_defects": 0.056, "by_their_mass_alone": 0.0073, "by_their_bonds_alone": 0.048, "in_the_pure_crystal": 0.68}, "1 THz": {"by_the_defects": 1.1, "by_their_mass_alone": 0.14, "by_their_bonds_alone": 0.88, "in_the_pure_crystal": 1.9}, "1.5 THz": {"by_the_defects": 9.1, "by_their_mass_alone": 0.94, "by_their_bonds_alone": 6.3, "in_the_pure_crystal": 2.6}, "2 THz": {"by_the_defects": 140, "by_their_mass_alone": 5.7, "by_their_bonds_alone": 47, "in_the_pure_crystal": 3.8}, "3 THz": {"by_the_defects": 140, "by_their_mass_alone": 38, "by_their_bonds_alone": 130, "in_the_pure_crystal": 22}, "4 THz": {"by_the_defects": 100, "by_their_mass_alone": 17, "by_their_bonds_alone": 91, "in_the_pure_crystal": 30}}}, "lowest_resonance": {"frequency_THz": 2.0}, "the_guest's_neighbours": [{"to": "3 Ge", "distance_Å": 2.56, "stretching_constant_eV_per_Å2": 10.1}, {"to": "1 Ge"}], "Si's_neighbours_in_the_pure_crystal": [{"to": "4 Ge", "distance_Å": 2.4, "stretching_constant_eV_per_Å2": 7.7}], "principal_stiffnesses_against_moving_that_atom_alone_eV_per_Å2": {"Zr": [4.7, 16.4, 16.4], "Si in the pure crystal": [13.5, 13.5, 13.5]}}, "PBEsol": {"mean_conductivity_at_300_K_W_per_m_K": {"pure": 107, "1e17 per cm³": 106, "1e18 per cm³": 99.8, "1e19 per cm³": 72.6, "1e20 per cm³": 34.0, "1e21 per cm³": 13.2}, "defects_per_cm3_that_lower_it_by": {"a tenth": 1.6e+18, "half": 2.9e+19}, "with_1e20_defects_per_cm3": {"fall_at_300_K_percent": 68, "added_thermal_resistivity_at_300_K_m_K_per_kW": 20, "conductivity_at_300_K_with_part_of_the_scattering_W_per_m_K": {"the change of mass alone": 66.5, "the change of the bonds alone": 37.7}, "other_conductivities_W_per_m_K": {"at 200 K": {"pure": 168, "with_defects": 48.1}, "at 400 K": {"pure": 77.5, "with_defects": 27.4}, "at 600 K": {"pure": 48.1, "with_defects": 20.5}, "with boundaries that limit free paths to 20 nm, at 300 K": {"pure": 9.7, "with_defects": 5.92}, "with boundaries that limit free paths to 100 nm, at 300 K": {"pure": 26.1, "with_defects": 10.3}, "with boundaries that limit free paths to 1000 nm, at 300 K": {"pure": 61.0, "with_defects": 17.1}}, "below_which_half_of_the_heat_is_carried_by_relaxation_times_at_300_K": {"frequency_THz": {"pure": 1.9}, "free_path_nm": {"pure": 840}}, "mean_scattering_rates_of_phonons_at_300_K_per_ns": {"0.5 THz": {"by_the_defects": 0.078, "by_their_mass_alone": 0.0094, "by_their_bonds_alone": 0.067, "in_the_pure_crystal": 0.9}, "1 THz": {"by_the_defects": 1.5, "by_their_mass_alone": 0.18, "by_their_bonds_alone": 1.3, "in_the_pure_crystal": 2.1}, "1.5 THz": {"by_the_defects": 14, "by_their_mass_alone": 1.4, "by_their_bonds_alone": 9.6, "in_the_pure_crystal": 2.7}, "2 THz": {"by_the_defects": 180, "by_their_mass_alone": 14, "by_their_bonds_alone": 98, "in_the_pure_crystal": 7.5}, "3 THz": {"by_the_defects": 110, "by_their_mass_alone": 23, "by_their_bonds_alone": 98, "in_the_pure_crystal": 34}, "4 THz": {"by_the_defects": 100, "by_their_mass_alone": 16, "by_their_bonds_alone": 92, "in_the_pure_crystal": 35}}}, "lowest_resonance": {"frequency_THz": 2.0}, "the_guest's_neighbours": [{"to": "3 Ge", "distance_Å": 2.56, "stretching_constant_eV_per_Å2": 9.3}, {"to": "1 Ge", "distance_Å": 2.93, "stretching_constant_eV_per_Å2": 2.1}, {"to": "3 Si", "distance_Å": 3.1, "stretching_constant_eV_per_Å2": 1.0}], "Si's_neighbours_in_the_pure_crystal": [{"to": "4 Ge", "distance_Å": 2.41, "stretching_constant_eV_per_Å2": 7.2}], "principal_stiffnesses_against_moving_that_atom_alone_eV_per_Å2": {"Zr": [4.8, 14.6, 14.6], "Si in the pure crystal": [12.3, 12.3, 12.3]}}}, "structure": {"host": {"cell_in_Å": {"r²SCAN": {"a": 5.553}, "HSE06": {"a": 5.546}, "PBEsol": {"a": 5.56}}, "sites_in_r²SCAN": [["Ge", "4a", 0.0, 0.0, 0.0], ["Si", "4c", 0.25, 0.25, 0.25]], "starting_structure": "a calculated one from the Materials Project"}, "the_guest's_place_in_r²SCAN_as_fractions_of_the_cell": [0.157, 0.343, 0.157], "nearby_atoms_in_r²SCAN_in_Å_from_the_guest_with_x_along_a_and_y_in_the_plane_of_a_and_b": [["Zr", 0.0, 0.0, 0.0], ["Ge", -0.93, -2.2, -0.93], ["Ge", -0.93, 0.93, 2.2], ["Ge", 2.2, 0.93, -0.93], ["Ge", 1.67, -1.67, 1.67], ["Si", -2.24, -0.58, -2.24], ["Si", 0.58, 2.24, -2.24], ["Si", -2.24, 2.24, 0.58], ["Ge", -0.84, 0.85, -3.62], ["Ge", -3.62, 0.85, -0.85], ["Ge", -0.84, 3.62, -0.85], ["Si", 3.39, 2.34, 0.54], ["Si", -2.34, -3.39, 0.54], ["Si", 0.54, -3.39, -2.34], ["Si", 3.39, -0.54, -2.34], ["Si", -2.34, -0.54, 3.39], ["Si", 0.54, 2.34, 3.39]]}, "notes": {"on all the methods": ["These values are for this defect alone, spread at random, with no clusters or precipitates. The higher concentrations may be far more than the crystal can dissolve.", "In r²SCAN the guest has moved 0.9 Å off the site of the Si that it replaces, so it isn't a plain substitution.", "Spin–orbit coupling is left out.", "In r²SCAN, the added resistivity at 1e20 per cm³ changes by 1.6% without the finest mesh of wavevectors, by relaxation times, and by 2.3% if the second neighbours' own force constants come from the strain alone.", "In the small supercell, one k-point leaves a force of up to 0.19 eV/Å in r²SCAN on the structure that was relaxed with several. So the defect feels its periodic images strongly there, and the other methods' differences from r²SCAN are less sure.", "The real material's atoms are disordered, which scatters phonons strongly. This ordered model conducts much better, so a defect lowers its conductivity by a larger share.", "The pure crystal's own force constants and scattering rates were calculated once beforehand, in 105 core-hours, which the runs below leave out."], "on r²SCAN": ["Left free, it lost some of the symmetry of r²SCAN's structure in the small supercell, but gained only 1 meV by that. The single k-point lacks that symmetry too and is the likely cause, so it was relaxed again with the symmetry held, and that is the structure used."], "on PBEsol": ["Left free, it lost some of the symmetry of r²SCAN's structure in the small supercell, but gained only 2 meV by that. The single k-point lacks that symmetry too and is the likely cause, so it was relaxed again with the symmetry held, and that is the structure used."]}, "run_times": ["r²SCAN relaxation in VASP, 3 runs (64 to 216 atoms): 450 to 1,023 s each on 32 vCPUs (AMD EPYC, Intel Xeon).", "r²SCAN relaxation in VASP (64 atoms): 54 s on 16 vCPUs (AMD EPYC).", "r²SCAN force constants in VASP (64 atoms): 991 s on 16 vCPUs (AMD EPYC).", "the change in the force constants, and the supercell's stability, 4 runs: 2 s each on 4 vCPUs (AMD EPYC).", "r²SCAN force constants in VASP, 4 runs (216 atoms): 1,137 to 1,617 s each on 32 vCPUs (AMD EPYC, Intel Xeon).", "the change in the force constants, matched between the supercells, 3 runs: 1 to 2 s each on 4 vCPUs (Intel Xeon).", "the T-matrix, and the Boltzmann equation in phono3py, 3 runs: 295 to 371 s each on 16 vCPUs (AMD EPYC, Intel Xeon).", "the scattering's phase shifts, for any resonances, 3 runs: 76 to 83 s each on 16 vCPUs (AMD EPYC, Intel Xeon).", "HSE06 relaxation in VASP (64 atoms): 416 s on 16 vCPUs (AMD EPYC).", "HSE06 force constants in VASP (64 atoms): 2,428 s on 16 vCPUs (AMD EPYC).", "PBEsol relaxation in VASP, 2 runs (64 atoms): 86 to 99 s each on 16 vCPUs (AMD EPYC).", "PBEsol force constants in VASP (64 atoms): 294 s on 16 vCPUs (AMD EPYC)."]}